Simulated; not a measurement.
{"material": "amorphous Hf₆₀La₄₀ oxynitride with 13% N", "family": "amorphous high-κ oxides", "design": {"base": "Hf", "second": "La", "second_percent": 40, "third": null, "third_percent": 0, "fourth": null, "fourth_percent": 0, "nitrogen": 13}, "nominal_atomic_percent": {"Hf": 22.3, "La": 14.87, "N": 8.17, "O": 54.66}, "method": "One cell of this glass, which learned potentials quenched from the melt and DFT then relaxed. One cell's values scatter about the glass's. Springs kept the hot anions from pairing. So fast a quench leaves more disorder than a real glass has, and the composition may really crystallise or unmix. VASP then calculated the cells in r²SCAN+rVV10 at one k-point, without spin. A cell counts as relaxed if no force is over 0.15 eV/Å. A learned potential proposes how the ions follow a strain or a field, and directions in which it slides are pinned. That can leave one cell's modulus a fifth too high. The moduli are Voigt's averages, an upper bound. Neighbours are counted within 1.32 times the cation's usual distance to its three nearest anions, and their means are over the cations. The mean bond length averages each kind of bond's median. The formation energy is from the elements' crystals and molecules, whose runs had their own cutoff and k-meshes, with no correction. The electrons' responses are plain r²SCAN's. The spectrum is of independent electrons on a finer mesh, with the empty bands raised by HSE06's shift. Tauc's line is fitted where α is 30,000 to 200,000 per cm, and no gap is given where it ends well below the cells' lowest transitions. The index is at 633 nm, from ε∞ in a finite field, with that spectrum's dispersion.", "check_against_measurements": {"summary": "Against measurements on dense films and bulk glasses of oxides and oxynitrides, this method's mean error, and its root-mean-square error in a change, were: density 1% low and 5% (45 cases); Young's modulus 18% low and 21% (29 cases); index 1% high and 3% (34 cases); dielectric constant κ 3% low and 37% (76 cases); Tauc gap 13% low and 23% (31 cases, and 1 with no value). Over amorphous materials of all sorts, they were 1% high and 2% for 50 bond lengths, and 1% high and 13% for 53 coordination numbers. No formation energy or thermal conductivity was compared.", "properties": {"density": {"bar": "met", "least_change_taken_as_resolved": "12%"}, "Young's modulus": {"bar": "missed, with an error in a change of 21% (23% among films), against a bar of 11% and 64% for predicting no change", "least_change_taken_as_resolved": "26%"}, "refractive index": {"bar": "missed, with an error in a change of 4.1% among films, against a bar of 3.5% and 19% for predicting no change", "least_change_taken_as_resolved": "7%"}, "dielectric constant κ": {"bar": "missed, with an error in a change of 37% (45% among films), against a bar of 15% and 90% for predicting no change", "least_change_taken_as_resolved": "57%"}, "Tauc gap": {"bar": "missed, with an error in a change of 23%, against a bar of 9% and 39% for predicting no change", "least_change_taken_as_resolved": "26%"}, "mean bond length": {"bar": "missed, with an error in a change of 2.7% among films, against a bar of 2% and 22% for predicting no change", "least_change_taken_as_resolved": "4%"}, "mean coordination number": {"bar": "missed, with an error in a change of 13% (15% among films), against a bar of 10% and 69% for predicting no change", "least_change_taken_as_resolved": "17%"}}}, "known_limit": "In the comparison with measurements, five of nine films with much La or Zr had a calculated κ of 1.6 to 1.8 times the measured one, though two of LaLuO₃ had a third too little. So a rise in κ that comes from adding either may not be real.", "atoms_in_the_cell": {"Hf": 22, "La": 14, "N": 8, "O": 53}, "density_g_per_cm3": 8.072, "youngs_modulus_gpa": 123.513, "mean_coordination": 6.417, "mean_bond_length_angstrom": 2.279, "formation_energy_ev_per_atom": -3.461, "static_dielectric_constant": 21.652, "refractive_index": 2.154, "tauc_gap_ev": 3.999, "bulk_modulus_gpa": 105.333, "shear_modulus_gpa": 47.339, "electronic_dielectric_constant": 4.464, "hse06_gap_between_levels_at_gamma_ev": 3.973, "failures": [], "structure_from_the_learned_potential": {"cubic_cell_side_angstrom": 11.207, "positions_angstrom": {"Hf": [[2.427, 2.982, 5.439], [7.819, 10.767, 9.858], [0.62, 10.325, 10.599], [8.268, 5.002, 4.964], [2.647, 4.806, 8.256], [0.93, 1.62, 8.48], [2.151, 8.742, 4.166], [2.908, 9.915, 1.381], [10.511, 9.622, 7.751], [5.408, 0.818, 8.578], [5.778, 4.209, 6.831], [10.166, 7.556, 3.12], [2.925, 10.744, 7.358], [2.626, 5.933, 2.89], [4.343, 5.595, 0.096], [5.61, 0.329, 0.717], [7.967, 1.138, 2.619], [6.619, 3.383, 9.875], [9.432, 8.143, 10.489], [7.741, 6.688, 7.899], [5.438, 8.619, 9.653], [1.949, 7.901, 8.967]], "La": [[4.685, 0.12, 4.278], [8.324, 5.13, 1.011], [8.465, 1.588, 6.533], [9.738, 1.91, 11.186], [0.166, 0.022, 3.656], [6.126, 7.886, 2.55], [10.231, 4.45, 8.579], [10.952, 3.639, 3.247], [2.881, 2.383, 10.971], [0.576, 6.365, 6.097], [5.653, 3.678, 3.054], [4.565, 7.606, 6.342], [0.704, 5.939, 0.096], [7.772, 9.446, 5.645]], "N": [[3.826, 4.186, 6.657], [9.814, 10.238, 9.748], [6.228, 8.007, 7.917], [5.655, 10.589, 10.041], [0.169, 8.728, 4.214], [0.692, 1.189, 10.488], [7.732, 0.185, 0.826], [0.22, 8.177, 10.098]], "O": [[2.503, 9.424, 10.674], [3.1, 9.578, 5.717], [5.686, 8.881, 4.563], [9.068, 8.267, 7.38], [6.229, 2.555, 7.886], [1.07, 10.668, 8.419], [4.772, 0.153, 6.772], [9.335, 3.297, 4.936], [1.132, 4.152, 6.728], [10.545, 4.11, 0.865], [3.517, 0.607, 1.013], [2.829, 6.523, 10.194], [7.903, 3.083, 2.165], [7.335, 5.574, 3.223], [5.278, 1.969, 10.601], [0.81, 8.394, 7.231], [0.734, 5.946, 8.693], [2.558, 10.584, 3.361], [3.659, 9.03, 8.377], [5.868, 1.343, 2.545], [8.534, 3.842, 10.309], [2.776, 6.656, 7.471], [6.699, 5.992, 6.095], [10.282, 2.127, 8.086], [1.482, 3.424, 9.27], [7.672, 0.357, 4.512], [8.958, 6.422, 9.596], [1.987, 1.26, 6.636], [9.19, 5.499, 6.809], [6.682, 5.004, 8.555], [9.891, 10.805, 6.291], [7.49, 8.737, 10.313], [2.687, 6.891, 4.733], [0.972, 2.026, 4.249], [4.037, 2.329, 4.4], [5.017, 9.858, 1.786], [10.01, 1.378, 2.413], [7.315, 11.047, 7.805], [3.365, 0.961, 8.884], [4.151, 4.298, 9.684], [9.583, 7.324, 1.114], [6.745, 3.512, 5.214], [1.981, 4.424, 3.992], [6.082, 4.48, 0.374], [4.609, 5.84, 2.341], [10.012, 5.888, 4.202], [0.713, 6.388, 2.362], [2.892, 8.064, 2.363], [2.664, 4.757, 1.047], [7.704, 1.587, 9.698], [5.309, 7.339, 0.016], [0.8, 10.265, 1.392], [8.389, 8.383, 3.584]]}}, "structure_relaxed_by_dft": {"cubic_cell_side_angstrom": 11.201, "positions_angstrom": {"Hf": [[2.409, 2.984, 5.421], [7.805, 10.738, 9.806], [0.643, 10.311, 10.586], [8.275, 5.04, 4.988], [2.673, 4.793, 8.284], [0.965, 1.646, 8.454], [2.151, 8.735, 4.159], [2.918, 9.87, 1.372], [10.515, 9.614, 7.736], [5.405, 0.83, 8.549], [5.774, 4.241, 6.831], [10.162, 7.551, 3.125], [2.921, 10.743, 7.357], [2.605, 5.921, 2.909], [4.348, 5.581, 0.127], [5.598, 0.32, 0.698], [7.964, 1.135, 2.597], [6.562, 3.376, 9.865], [9.423, 8.152, 10.502], [7.729, 6.699, 7.936], [5.389, 8.608, 9.677], [1.942, 7.879, 8.952]], "La": [[4.665, 0.136, 4.265], [8.321, 5.128, 0.963], [8.484, 1.611, 6.528], [9.715, 1.881, 11.12], [0.16, 0.024, 3.639], [6.145, 7.868, 2.568], [10.232, 4.452, 8.602], [10.898, 3.631, 3.213], [2.869, 2.371, 10.99], [0.623, 6.295, 6.08], [5.693, 3.696, 3.046], [4.548, 7.644, 6.347], [0.717, 5.922, 0.092], [7.748, 9.465, 5.668]], "N": [[3.823, 4.181, 6.654], [9.821, 10.246, 9.743], [6.198, 8.013, 7.949], [5.643, 10.582, 10.007], [0.17, 8.729, 4.21], [0.723, 1.187, 10.473], [7.736, 0.185, 0.79], [0.222, 8.167, 10.093]], "O": [[2.523, 9.387, 10.651], [3.067, 9.599, 5.71], [5.664, 8.918, 4.56], [9.033, 8.286, 7.402], [6.204, 2.579, 7.864], [1.068, 10.673, 8.396], [4.765, 0.16, 6.743], [9.345, 3.32, 4.96], [1.156, 4.082, 6.792], [10.533, 4.116, 0.805], [3.512, 0.578, 1.014], [2.869, 6.5, 10.177], [7.961, 3.094, 2.171], [7.358, 5.583, 3.223], [5.243, 1.943, 10.59], [0.801, 8.358, 7.22], [0.767, 5.934, 8.701], [2.56, 10.563, 3.335], [3.649, 9.024, 8.359], [5.881, 1.35, 2.523], [8.489, 3.82, 10.277], [2.795, 6.634, 7.471], [6.712, 6.046, 6.11], [10.276, 2.132, 8.142], [1.49, 3.435, 9.312], [7.701, 0.371, 4.503], [8.967, 6.409, 9.632], [1.973, 1.256, 6.595], [9.189, 5.511, 6.836], [6.672, 5.017, 8.564], [9.901, 10.816, 6.286], [7.482, 8.723, 10.283], [2.695, 6.892, 4.745], [0.992, 2.032, 4.175], [4.022, 2.371, 4.361], [5.017, 9.826, 1.757], [10.006, 1.358, 2.367], [7.313, 11.055, 7.758], [3.347, 0.988, 8.853], [4.202, 4.286, 9.688], [9.568, 7.323, 1.124], [6.759, 3.545, 5.225], [1.863, 4.489, 4.083], [6.062, 4.439, 0.416], [4.601, 5.823, 2.38], [10.026, 5.896, 4.23], [0.696, 6.371, 2.364], [2.88, 8.023, 2.353], [2.661, 4.738, 1.074], [7.623, 1.57, 9.663], [5.35, 7.304, 0.058], [0.801, 10.227, 1.38], [8.381, 8.355, 3.616]]}}, "run_times": ["melt and quench on the learned potential PET-MAD-S 1.6 (with VASP's single points, to correct its pressure), 6 runs (97 to 102 atoms): 7,153 to 8,413 s each on 4 vCPUs (AMD EPYC).", "r²SCAN+rVV10 relaxation in VASP, 6 runs (97 to 102 atoms): 671 to 6,062 s each on 16 vCPUs (AMD EPYC, Intel Xeon).", "r²SCAN response to a field in VASP, 4 runs (97 to 102 atoms): 1,719 to 3,729 s each on 16 vCPUs (AMD EPYC, Intel Xeon).", "r²SCAN+rVV10 force constants in VASP, 4 runs (97 to 102 atoms): 971 to 2,112 s each on 16 vCPUs (AMD EPYC).", "r²SCAN+rVV10 elastic constants in VASP, 6 runs (97 to 102 atoms): 1,459 to 4,939 s each on 16 vCPUs (AMD EPYC).", "HSE06 levels in VASP, 4 runs (97 to 102 atoms): 407 to 566 s each on 16 vCPUs (AMD EPYC, Intel Xeon).", "r²SCAN optical spectrum in VASP, 4 runs (97 to 102 atoms): 1,508 to 2,242 s each on 16 vCPUs (AMD EPYC)."]}